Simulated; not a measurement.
{"formula": "AgFeV2O7", "space_group": "P-1", "property": "effective masses", "method": {"name": "r²SCAN+U without spin–orbit coupling or phonons, as the bare bands' conductivity masses, averaged over each edge's carriers at 300 K", "program": "The DFT code and BoltzTraP2 26.3.1"}, "notes": ["A carrier's mass is the harmonic mean over directions.", "The distance to the next band is the least at one k-point, among the states within 0.1 eV of the edge.", "The moments are held in their order, which a real crystal may have lost at 300 K. Another order, even of nearly the same energy, can halve or double a heavy mass.", "These masses can depend strongly on the U, and with the same U two codes differed by a quarter in one of our tests. Real carriers in such a crystal may hop as small polarons, which are left out.", "The remaining notes are on the crystal's structure and ground state.", "In our tests on oxides, the gap in r²SCAN with a U missed measured ones by 0.5 eV on average, and was about as often too wide as too narrow.", "r²SCAN+U can choose the wrong magnetic order, or give one to a crystal that really has none."], "caution": "Some of these results are doubtful; see the notes after them.", "values": {"electron_mass_mₑ": 4.6, "electron_masses_by_direction_mₑ": {"at 11° from a": 2.9, "at 10° from the normal to the ab plane": 4.0, "at 15° from b": 17}, "electron_density_of_states_mass_mₑ": 6.3, "effective_density_of_conduction_states_at_300_K_per_cm3": 4e+20, "distance_to_the_next_conduction_band_of_its_spin_eV": 0.0, "hole_mass_mₑ": 4.1, "hole_masses_by_direction_mₑ": {"at 32° from the normal to the ab plane": 2.2, "at 43° from c": 4.6, "at 32° from a": 16}, "hole_density_of_states_mass_mₑ": 6.7, "effective_density_of_valence_states_at_300_K_per_cm3": 4.3e+20, "distance_to_the_next_valence_band_of_its_spin_eV": 0.01}, "structure": {"cell": {"a": 5.617, "b": 7.456, "c": 7.65, "alpha": 64.89, "beta": 89.55, "gamma": 78.83}, "sites": [["Ag", "2i", 0.1682, 0.3363, 0.4601], ["Fe", "2i", 0.1756, 0.3182, 0.9756], ["V", "2i", 0.2975, 0.7817, 0.2467], ["V", "2i", 0.3053, 0.7767, 0.7127], ["O", "2i", 0.08, 0.6544, 0.2271], ["O", "2i", 0.1018, 0.635, 0.8605], ["O", "2i", 0.2087, 0.0156, 0.6609], ["O", "2i", 0.2238, 0.0241, 0.0899], ["O", "2i", 0.3215, 0.7516, 0.4894], ["O", "2i", 0.4114, 0.3013, 0.1749], ["O", "2i", 0.4287, 0.329, 0.794]], "relaxed_in": "r²SCAN+U (U = 2.5 eV on Fe and 1 eV on V)", "starting_structure": "a measured one from the Crystallography Open Database"}, "ground_state": {"method": "r²SCAN+U", "program": "dft", "energy_above_hull_meV_per_atom": 0, "magnetic_order": "antiferromagnetic"}, "notes_on_the_results": {"notes": ["The magnetic cell is twice as large as the crystal's primitive cell. That folds the bands, so the next band can be the same one, brought from another wavevector."], "on_the_method": {"known_error": "We have no test on magnets or on bands as narrow as its electrons' and holes', whose masses depend strongly on the functional and the U, and whose real carriers often hop as small polarons."}}, "run_times": {"this_property": ["r²SCAN+U single point with band energies, 10 runs (44 atoms, 70 k-points, spin-polarised): from 56 s (bands at 2 k-points) to 4.4 min (bands at 133 k-points) on 16 vCPUs (AMD EPYC), summing to 24 min.", "BoltzTraP2, band interpolation and Boltzmann transport (44 atoms, 20 bands, 563 irreducible k-points): 10 s on 4 vCPUs (AMD EPYC).", "Together these used 6.3 vCPU-hours."]}}